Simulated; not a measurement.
{"formula": "V2H", "space_group": "C2/m", "property": "relaxed structure and formation energy", "method": {"name": "r²SCAN", "program": "dft", "known_error": "On compounds other than oxides and halides in our tests, it missed measured formation enthalpies by 0.06 eV per atom and volumes by 1.6% on average. Its competing phases and elements may have used one too. Put on one zero, their energies agreed within 0.13 meV per atom in nine of ten, but about one magnetic run in fifty ended in another state."}, "notes": ["A learned potential took the relaxation's first steps, and DFT finished it. No distortion of lower symmetry was looked for, except any that an order of spins or orbitals brings, so the crystal may be unstable against one.", "The hull is built from a list of measured and predicted phases of these elements, in the same method. Most of those were relaxed by a learned potential and then loosely by DFT, which in a few left the potential's cell as it was.", "In our tests the cohesive energies of 22 transition metals missed by 0.4 eV per atom on average, and a compound carries its elements' errors in proportion.", "The states at the Fermi level are averaged over about 0.1 eV.", "The formation energy leaves out zero-point energy, which matters with so much hydrogen.", "The formation energy is relative to bcc V and H₂ molecules.", "A real form can lie above another if it is made at high pressure or temperature. DFT can also misrank two forms, as r²SCAN puts rutile above anatase, and hcp Co above bcc."], "caution": "Some of these results are doubtful; see the notes after them.", "structure": {"cell": {"a": 4.423, "b": 2.934, "c": 4.424, "beta": 97.23}, "sites": [["V", "4i", 0.2698, 0, 0.7329], ["H", "2a", 0, 0, 0]], "relaxed_in": "r²SCAN", "before_relaxation": {"source": "a calculated one from the Materials Project", "space_group": "C2/m", "cell": {"a": 4.427, "b": 2.939, "c": 4.429, "beta": 97.32}, "sites": [["V", "4i", 0.2696, 0, 0.7323], ["H", "2a", 0, 0, 0]]}}, "values": {"formation_energy_eV_per_atom": -0.18, "energy_above_hull_meV_per_atom": 9, "cohesive_energy_eV_per_atom": 4.07, "band_gap_eV": 0.0, "states_at_fermi_level_per_eV_per_atom": 0.71, "unenhanced_sommerfeld_coefficient_mJ_per_K2_per_mol_of_atoms": 1.67, "density_g_per_cm3": 6.0, "volume_Å3_per_atom": 9.49, "magnetic_order": "none", "dimensions_of_bonding": 3, "is_polar": false, "nearest_neighbours_Å": {"V–H": 1.78}, "neighbours": {"V": "3 H (1 at 1.78 and 2 at 2.07 Å) and 13 V at 2.52 to 3.07 Å", "H": "6 V (2 at 1.78 and 4 at 2.07 Å) [HV₆ octahedron, uneven bonds, angles 87 to 93°]"}, "lowest_mixture_of_other_formulas": [{"formula": "V4H3", "space_group": "Pccm", "share_of_atoms": 0.778, "formation_energy_eV_per_atom": -0.233, "structure_is_from": "OQMD"}, {"formula": "V", "share_of_atoms": 0.222}], "energy_above_that_mixture_meV_per_atom": 1}, "measured": ["Measured at an unlisted temperature: a = 4.460 Å, b = 3.000 Å, c = 4.460 Å and β = 95.50° (Westlake et al., Journal of Applied Crystallography 6, 206, 1973; COD 2300580). That crystal had deuterium in place of hydrogen. The relaxed volume is 4.1% smaller. Only the cell is compared, since that entry's coordinates are uncertain.", "Measured on VH0.5 (alloy): Sommerfeld coefficient 3.03 mJ/(K²·mol of atoms).", "Measured on VH0.5 (alloy): band gap 0 eV (a metal, no gap)."], "notes_on_the_results": {"notes": ["In a separate calculation of its elastic constants at 0 K, a strain lowered the structure's energy, so it came out mechanically unstable. These values are for it undistorted.", "The crystal lies 9 meV per atom above another structure of this formula, one built by analogy with a form of Ta₂H, in space group C222. That structure has a formation energy of −0.189 eV per atom and 9.7 Å³ per atom, and is listed with 3 atoms in its primitive cell. On its own mesh of k-points, that structure's gap is zero in r²SCAN.", "The relaxed crystal is itself among the listed phases, one from the Materials Project, and the Materials Project or the COD lists a sample in its space group.", "No lower state came from starting with parallel or opposed spins."]}, "run_times": {"relaxation_and_ground_state": ["r²SCAN single point, 11 runs: from 6 s (3 atoms, 300 k-points, spin-polarised) to 16 s (6 atoms, 576 k-points, spin-polarised, light settings) on 4 vCPUs (AMD EPYC), summing to 2.1 min.", "r²SCAN relaxation (3 atoms, 1,372 k-points, 8 steps): 15 s on 4 vCPUs (AMD EPYC).", "r²SCAN relaxation (3 atoms, 7,500 k-points, 8 steps): 21 s on 16 vCPUs (AMD EPYC).", "r²SCAN single point with band energies (3 atoms, 1,575 k-points, bands at 1,892 k-points): 25 s on 4 vCPUs (AMD EPYC).", "Together these used 17 vCPU-minutes."]}}